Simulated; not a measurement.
{"molecule": "SbF5", "what": "The cross section and rate for the ionisation of antimony pentafluoride by electrons, with its polarisability, in the gas", "formula": "F5Sb", "about": "Each species is calculated as one molecule in vacuum, in its lowest form found. Molecules are chosen to fill series, and some have never been made.", "series": ["The ions of MF5, in the gas", "The ions of SbFₙ, in the gas"], "method": {"structure": "The lowest form found of the neutral, a singlet, from starts that the learned potential OrbMol-v2 proposed. It was relaxed in ωB97X-D3(BJ), in PySCF.", "cross_section": "The binary-encounter-Bethe (BEB) model of Kim and Rudd (Phys. Rev. A 50, 3954), a formula with no fitted constant, on the binding and kinetic energies of Hartree–Fock orbitals from PySCF 2.15.1. Those are in def2-TZVP. The level with the largest share (99%) of the orbital that ωB97X-D3(BJ)'s ion lacks is moved to ωB97M-V's vertical ionisation energy, as is any that lies above that, and the others keep Hartree–Fock's energies, which are often too deep. The rates depend strongly on those levels, so they're rougher than the peak. It's the total over all the ions that a collision gives, but leaves out excitation followed by autoionisation. Orbitals of like energies are listed together. Atoms beyond Ne have that basis uncontracted, and SBKJC core potentials, after Huo and Kim (Chem. Phys. Lett. 319, 576). Ionisation from those cores is left out.", "on_G₀W₀'s_levels": "The same sum, on ωB97X-D3(BJ)'s orbitals in that basis, with their binding energies from PySCF's G₀W₀ (density-fitted, by analytic continuation), and with no level moved. Each estimates a band of the photoelectron spectrum, without spin–orbit coupling, though beyond about 20 eV a real band often breaks up into satellites. Levels that DFT puts deeper than 40 eV only keep DFT's energies, and are marked so. A level's make-up is Löwdin's, in the free atoms' orbitals.", "dipole_and_polarisability": "ωB97M-V without its VV10 term, in PySCF, with all electrons in x2c-TZVPPall and diffuse functions. The polarisability is the electronic part alone, from the dipole in small static fields."}, "checks_against_measurements": ["On 13 measured peak cross sections of main-group molecules (etchants, CO2 and halides of Si, Ga, Ge and Sn), BEB on Hartree–Fock's levels is off by a mean of 1.54 Å² (20.6%), and it misses the limits that were set beforehand (20% in values, 50% in their differences, and 85% of those with the right sign). Its mean signed error is -9.8%, and its largest is 3.71 Å². Its differences between related molecules are 38% off, and 10 of the 11 that are clearly not zero have the right sign. On those 13, BEB on G₀W₀'s levels is off by 22.7%, and misses the limits too. On 7 more (alcohols, oxides of nitrogen and C2H2), which are too few to judge, the two are off by 12.5% and 20.6%, or 16.1% and 19.5% with a rough value for SiMe4.", "The rates, and the cross sections away from the peak, aren't checked.", "On 240 measured photoelectron bands up to 20 eV, of 50 small closed-shell molecules with no metal (matched in order), G₀W₀ is off by a mean of 0.24 eV (1.6%) and at most 1.0 eV, which passes the limit of 3% that was set beforehand. On 58 measured first bands of closed shells, many with heavy atoms, G₀W₀ is off by a mean of 0.15 eV (1.3%) and at most 0.5 eV, which passes the limit of 3% that was set beforehand. Radicals' aren't checked.", "On 16 measured polarisabilities (of hydrides, halides, three metallocenes and OsO4), ωB97M-V is off by a mean of 0.31 Å³ (3.6%), which passes the limit of 6% that was set beforehand, as do its trends. It had no case like this one, so this counts as unchecked."], "doubts": ["Some of these results are doubtful; see the notes after them."], "vertical_ionisation_energy_eV": {"ωB97M-V": 15.31, "PBE0-D3(BJ)": 14.76, "r²SCAN-D4": 14.06, "B2GP-PLYP-D3(BJ)": 15.36, "CCSD(T)": 15.72}, "Hartree–Fock_orbitals_[binding_eV,kinetic_eV,electrons]": [[18.0, 85.6, 2], [18.2, 89.1, 4, "moved to the ionisation energy"], [18.6, 85.8, 6], [19.2, 83.4, 6], [19.8, 79.2, 4], [20.9, 71.8, 6], [24.3, 59.7, 2], [43.6, 105.7, 4], [44.5, 101.6, 6], [716.8, 1013.5, 10]], "BEB_cross_section_Å²": {"20 eV": 0.386, "30 eV": 2.62, "50 eV": 5.34, "70 eV": 6.62, "100 eV": 7.32, "200 eV": 6.94, "500 eV": 4.69, "1000 eV": 3.01}, "its_peak": {"eV": 122, "Å²": 7.42}, "BEB_rate_coefficient_for_Maxwellian_electrons_m³_per_s": {"kT = 2 eV": {"value": 7.1e-18, "with_the_methods'_highest_and_lowest_ionisation_energies": [6.1e-18, 1.2e-17]}, "kT = 3 eV": {"value": 1.6e-16, "with_the_methods'_highest_and_lowest_ionisation_energies": [1.5e-16, 2.1e-16]}, "kT = 5 eV": {"value": 2.5e-15, "with_the_methods'_highest_and_lowest_ionisation_energies": [2.4e-15, 2.8e-15]}, "kT = 10 eV": {"value": 2.5e-14, "with_the_methods'_highest_and_lowest_ionisation_energies": [2.4e-14, 2.6e-14]}}, "on_G₀W₀'s_levels": {"G₀W₀_levels_[binding_eV,kinetic_eV,electrons,make-up]": [[15.8, 91.2, 4, "100% F 2p"], [16.3, 87.6, 8, "99% F 2p"], [16.8, 84.4, 6, "98% F 2p"], [17.4, 78.5, 4, "99% F 2p"], [18.8, 72.2, 6, "84% F 2p"], [22.1, 60.0, 2, "59% F 2p, 26% Sb 5s"], [37.4, 106.8, 4, "92% F 2s"], [38.1, 105.0, 4, "89% F 2s"], [38.9, 93.0, 2, "82% F 2s"], [674.9, 1012.9, 10, "100% F 1s", "DFT's"]], "BEB_cross_section_Å²": {"20 eV": 0.896, "30 eV": 3.6, "50 eV": 6.64, "70 eV": 7.99, "100 eV": 8.65, "200 eV": 8.02, "500 eV": 5.34, "1000 eV": 3.41}, "its_peak": {"eV": 115, "Å²": 8.7}, "BEB_rate_coefficient_for_Maxwellian_electrons_m³_per_s": {"kT = 2 eV": 1.3e-17, "kT = 3 eV": 2.8e-16, "kT = 5 eV": 3.8e-15, "kT = 10 eV": 3.3e-14}, "agreement": "Its first level, at 15.78 eV, is 3% above ωB97M-V's vertical ionisation energy without its spin–orbit shift. Its peak is 17% above that on Hartree–Fock's levels, and its rate at kT = 3 eV is 73% above theirs."}, "in_ωB97M-V": {"dipole_moment_D": 0.01, "mean_polarisability_Å³": 5.48}, "atoms_in_ωB97X-D3(BJ)_Å": "Sb 0.000 0.000 0.000; F 0.229 1.222 -1.370; F 1.817 -0.396 -0.048; F -1.817 0.395 0.048; F -0.394 -1.766 -0.387; F 0.167 0.548 1.759", "notes_on_the_results": {"doubts": ["ωB97M-V is 0.40 eV from CCSD(T) for the vertical ionisation energy, so the main value is unsure."]}, "run_times": ["ωB97X-D3(BJ) relaxations of a neutral species, with its vibrations, and its single points in four functionals and with spin–orbit coupling, and its ions at that structure, its Hartree–Fock orbitals and its dipole in small fields, in PySCF (6 atoms): 615 s on 4 vCPUs (AMD EPYC).", "ωB97X-D3(BJ) single points of a neutral and its cation, with the neutral's Hartree–Fock orbitals and G0W0 levels, in PySCF (6 atoms): 67 s on 4 vCPUs (AMD EPYC)."]}